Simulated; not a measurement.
{"formula": "CsSnSe3", "space_group": "P-1", "property": "band gap", "method": {"name": "HSE06, without phonons or spin–orbit coupling, but for the values that name the coupling", "program": "dft", "known_error": "In our tests on 150 semiconductors to which it gave 1 to 4 eV, HSE06 missed the measured gap by 0.3 eV on average, and was up to about 1 eV too narrow in ionic ones."}, "notes": ["The change that spin–orbit coupling makes to the gap is from HSE06 made self-consistent with it.", "Coordinates of k are in the reciprocal axes of the conventional cell."], "values": {"band_gap_eV": 1.89, "gap_type": "indirect", "valence_top_at": "zone-boundary point k = (0.5, −0.5, 0)", "conduction_bottom_at": "zone-boundary point k = (0, 0.5, 0)", "least_direct_gap_eV": 2.14, "least_direct_gap_at": "zone-boundary point k = (0, 0.5, 0)", "band_gap_with_spin_orbit_eV": 1.89, "least_direct_gap_with_spin_orbit_eV": 2.1}, "structure": {"cell": {"a": 7.13, "b": 7.11, "c": 8.081, "alpha": 93.56, "beta": 115.83, "gamma": 109.25}, "sites": [["Cs", "2i", 0.2309, 0.1891, 0.3692], ["Sn", "2i", 0.2237, 0.5144, 0.9272], ["Se", "2i", 0.1851, 0.6227, 0.6149], ["Se", "2i", 0.228, 0.6984, 0.2116], ["Se", "2i", 0.3358, 0.209, 0.9477]], "relaxed_in": "r²SCAN+rVV10", "starting_structure": "a calculated one from the Materials Project"}, "ground_state": {"method": "r²SCAN+rVV10", "program": "dft", "energy_above_hull_meV_per_atom": 0, "band_gap_eV": 1.33, "band_gap_with_spin_orbit_eV": 1.33, "magnetic_order": "none"}, "run_times": {"this_property": ["HSE06 single point with band energies (10 atoms, 48 k-points, bands at 1 k-point): 3.0 min on 32 vCPUs (AMD EPYC).", "HSE06 single point with band energies (10 atoms, 12 k-points, bands at 2 k-points): 60 s on 16 vCPUs (Intel Xeon).", "HSE06+SOC single point with band energies (10 atoms, 12 k-points, bands at 2 k-points): 6.6 min on 16 vCPUs (Intel Xeon).", "Together these used 3.6 vCPU-hours."]}}